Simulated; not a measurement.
{"conductor": "MoSi2 (C11b)", "grain_boundary": "asymmetric 64° boundary (7 -5 10)/(3 -1 22)", "series": ["Asymmetric high-angle grain boundaries in MoSi2 (C11b)"], "method_of_the_energies": "Plane-wave PAW DFT in our DFT code, at 0 K, without vibrations or spin–orbit coupling. The periodic cell has 279 atoms, and two boundaries about 16 Å apart, which an inversion makes alike. r²SCAN relaxed its atoms (to 0.015 eV/Å, on a coarser mesh, and without the program's test for saddles) and its third vector. The energies are single points on a mesh of 18 k-points in the whole zone, in a single layer along the normal, with a Gaussian smearing of 0.15 eV extrapolated to none, and with the search for lower electronic states on. Those in PBEsol and RPBE are on r²SCAN's structures, scaled evenly to each method's own bulk volume. The plane waves fade out smoothly around 450 eV in r²SCAN, 450 eV in PBEsol and 450 eV in RPBE. The boundary's energy is the excess over the perfect crystal, strained as each grain is, on the same k-points in the plane, so that much of their error cancels.", "method_of_the_resistance": "Landauer transmission at zero bias between two semi-infinite perfect crystals, from plane-wave PAW DFT in our DFT code, in r²SCAN, PBEsol and LAK (the meta-GGA of Lebeda, Aschebrock and Kümmel), all on one structure. The junction's potential comes from a slab of 498 atoms, with about 20 Å or more of each crystal, k-points that span 38 Å or more, a Gaussian smearing of 0.1 eV and no search for lower electronic states. Each crystal's potential comes from a bulk run of its own. The plane waves fade out smoothly around 450 eV in r²SCAN, 300 eV in PBEsol and 570 eV in LAK. The conductance per area, G, is averaged over the electrons' energies at 300 K, with the atoms at rest, and is summed over 114 inequivalent k-points in r²SCAN, on a fixed mesh of 16×14. With G₁ and G₂ the perfect crystals' ballistic conductances, the specific resistance is 1/G − (1/G₁ + 1/G₂)/2, a formula that takes the arriving electrons' directions to be randomised. 1 fΩ m² is 10⁻¹⁵ Ω m². The junction is one boundary of the periodic cell, cut midway to the next on each side, and not relaxed again. The program's second, refined self-consistent run was left out.", "structure_found_by": "Learned potentials only proposed the structures. 4 independent searches, and one more from their best, made 10,877 trials on the learned PET-MAD-XS, many with annealing, that varied the grains' slide and the boundary's number of atoms, and exchanged unlike atoms, at the crystal's own composition. The learned PET-MAD ranked the best, and another learned potential annealed the lowest again. r²SCAN relaxed 19 candidates, and this is the lowest that ended soundly, as the relaxation's mesh ranked them. No larger repeat was tried, and the search kept the boundary to a layer about 10 Å thick.", "tests": "These tests began from our usual meshes, which have a single layer of k-points along the normal. We tested one randomly drawn high-angle boundary in each of nine conductors, in r²SCAN. Grains about 1.7 times as thick changed the energy by at most 3%. Outside MoSi2, they changed the resistance by 4% in Cu and by under 2% in the rest. In six, 18 Å of each crystal in place of 11, and a finer sum over k-points, each changed the resistance by under 1%. MoSi2's changed by 7% with a longer slab and by 2% with a finer sum. Searches twice as long, from other seeds, changed the energy by at most 1.9% for eight boundaries in elemental metals and eight in compounds, but two of their resistances by 5 and 9%. For one boundary each in CoAl, RhAl, IrAl, NiSi and NiSi2, 22 Å of each crystal in place of 15 changed the resistance by at most 0.4%, though a crystal's potential had strayed by up to 0.5 eV. On 15 ordered grain boundaries in 11 conductors, 25 Å of each crystal in the slab changed the resistance by at most 0.5%. As a second code, SIESTA with TBtrans repeated 21 of our smaller general boundaries and faults in PBEsol, on the same structures and by the same formula. Of those, 9 had guests, and all were drawn at random. Our DFT code's whole resistance differed from SIESTA's by a median 0.9%, and by at most 19%.", "lab_check": "We found no usable measurement of the resistance of a boundary or fault in such a compound. On elemental metals' clean boundaries this method missed its lab check, as in earlier studies, since real polycrystals resisted up to several times as much. These energies haven't been compared with measurements.", "geometry": {"chosen": "At random, from the boundaries with unlike planes on the two sides that fit a small periodic cell, are turned by over 15° and lie over 10° from a symmetric one. It stands for a general boundary, but isn't a draw from a real film's.", "lower grain": {"plane": "(7 -5 10)", "along_x": "[0 -2 -1]"}, "upper grain": {"plane": "(3 -1 22)", "along_x": "[-1 -3 0]"}, "disorientation_deg": 64, "that_smallest_equivalent_rotation's_axis_from_the_boundary's_normal_deg": 48, "largest_strain_of_either_grain_in_the_plane_percent": 0.12, "r²SCAN_lattice_constants_A": [3.202, 3.202, 7.818]}, "doubts": ["Some of these results are doubtful; see the notes after them."], "energy_J_m2": {"r²SCAN": 2.33, "PBEsol": 2.35, "RPBE": 2.1}, "resistance": {"r²SCAN": {"specific_resistance_fOhm_m2": 19.4, "conductance_per_fOhm_m2": 0.03687, "perfect_crystal's_ballistic_conductance_per_fOhm_m2": {"lower grain": 0.128, "upper grain": 0.132}, "percent_of_channels_reflected": {"lower grain": 71.1, "upper grain": 72.1}, "percent_that_must_reflect_for_want_of_a_channel_at_the_same_wavevector_of_this_cell": {"lower grain": 17.0, "upper grain": 19.0}, "change_in_the_resistance_on_every_other_k_point_percent": 2.3}, "PBEsol": {"specific_resistance_fOhm_m2": 18.5, "conductance_per_fOhm_m2": 0.03943, "perfect_crystal's_ballistic_conductance_per_fOhm_m2": {"lower grain": 0.141, "upper grain": 0.152}, "percent_of_channels_reflected": {"lower grain": 72.1, "upper grain": 74.0}, "percent_that_must_reflect_for_want_of_a_channel_at_the_same_wavevector_of_this_cell": {"lower grain": 14.0, "upper grain": 20.0}, "change_in_the_resistance_on_every_other_k_point_percent": -1.6}, "LAK": {"specific_resistance_fOhm_m2": 21.1, "conductance_per_fOhm_m2": 0.03346, "perfect_crystal's_ballistic_conductance_per_fOhm_m2": {"lower grain": 0.115, "upper grain": 0.113}, "percent_of_channels_reflected": {"lower grain": 70.8, "upper grain": 70.5}, "percent_that_must_reflect_for_want_of_a_channel_at_the_same_wavevector_of_this_cell": {"lower grain": 18.0, "upper grain": 17.0}, "change_in_the_resistance_on_every_other_k_point_percent": 5.0}}, "its_range_across_methods_as_percent_of_their_mean": 13.1, "resistivity_that_one_such_boundary_across_a_line_every_10_nm_would_add_uOhm_cm": {"r²SCAN": 194, "PBEsol": 185, "LAK": 211}, "resistance_over_that_of_a_wall_that_scatters_every_electron_at_random": {"r²SCAN": 2.5, "PBEsol": 2.7, "LAK": 2.4}, "copper_by_the_same_methods": {"of": "the mean of six asymmetric high-angle grain boundaries", "specific_resistance_fOhm_m2": {"r²SCAN": 0.185, "PBEsol": 0.184, "LAK": 0.19}, "this_one's_over_that": {"r²SCAN": 100, "PBEsol": 100, "LAK": 110}}, "another_form_of_this_boundary": {"about": "In r²SCAN, the highest form on which one of the searches ended, as the relaxation's mesh ranked them.", "energy_J_m2": 2.4, "specific_resistance_fOhm_m2": 21.6}, "the_boundary": {"about": "In r²SCAN, against the perfect crystal with as many atoms. An atom is disturbed if its dozen or so nearest neighbours lie, as a root mean square, over 0.26 Å from their places on either side, where one of the wrong element counts as missing.", "repeat's_area_A2": 119.4, "excess_volume_A3_per_A2": 0.4, "disturbed_atoms_per_nm2": 41.0, "thickness_of_their_layer_A": 7.0, "change_in_pairs_within_2.92_A_per_nm2": {"Si–Si": -8.4, "Si–Mo": -20.1, "Mo–Mo": 0.0}, "shortest_distances_A": {"Si–Si": {"here": 2.26, "in_the_bulk": 2.58}, "Si–Mo": {"here": 2.36, "in_the_bulk": 2.6}, "Mo–Mo": {"here": 3.01, "in_the_bulk": 3.2}}, "roomiest_hole's_distance_to_its_atoms_A": {"here": 2.24, "in_the_bulk": 1.73}}, "structure": {"repeat_in_the_plane_A": [[10.1154, 0.0, 0.0], [-2.0364, 11.8015, 0.0]], "lower_crystal": {"fills_the_heights_below_A": -0.059, "vectors_A": [[10.1154, 0.0, 0.0], [-2.0364, 11.8015, 0.0], [4.0446, 1.9963, 0.336]], "atoms_A": [["Mo", 4.04, 5.901, 0.0], ["Si", 2.008, 4.68, 1.127], ["Si", 0.013, 3.481, 2.233]]}, "atoms_between_A": [["Mo", 4.04, 5.901, 0.0], ["Si", 8.07, 10.494, 0.137], ["Si", 4.048, 3.3, 0.186], ["Mo", 8.081, 7.903, 0.342], ["Si", 4.031, 0.689, 0.449], ["Si", 8.091, 5.299, 0.532], ["Mo", 2.016, 9.902, 0.704], ["Si", 8.068, 2.683, 0.73], ["Si", 2.03, 7.294, 0.913], ["Mo", 8.089, 0.081, 1.003], ["Si", 2.01, 4.675, 1.134], ["Si", 6.066, 9.292, 1.255], ["Mo", 2.025, 2.071, 1.324], ["Si", 6.052, 6.678, 1.472], ["Si", -0.007, 11.289, 1.58], ["Mo", 6.06, 4.069, 1.639], ["Si", -0.011, 8.672, 1.841], ["Si", 6.065, 1.483, 1.868], ["Mo", -0.002, 6.087, 2.011], ["Si", 4.019, 10.663, 2.182], ["Si", -0.003, 3.473, 2.199], ["Mo", 4.034, 8.087, 2.398], ["Si", 0.001, 0.853, 2.475], ["Si", 4.033, 5.473, 2.508], ["Mo", 8.084, 10.05, 2.718], ["Si", 4.042, 2.873, 2.816], ["Si", 8.09, 7.475, 2.858], ["Mo", 4.047, 0.261, 3.044], ["Si", 8.095, 4.851, 3.084], ["Mo", 8.077, 2.25, 3.259], ["Si", 2.024, 9.462, 3.281], ["Si", 2.027, 6.831, 3.533], ["Si", 6.045, 11.438, 3.57], ["Mo", 2.012, 4.256, 3.622], ["Si", 6.053, 8.812, 3.888], ["Si", 2.018, 1.708, 3.898], ["Mo", 6.059, 6.221, 3.954], ["Si", -0.015, 10.825, 4.207], ["Si", 6.078, 3.685, 4.263], ["Mo", 0.033, 8.232, 4.424], ["Si", 5.978, 1.074, 4.451], ["Si", 0.067, 5.607, 4.655], ["Si", -0.02, 2.974, 4.804], ["Mo", 4.013, 10.245, 4.811], ["Si", 3.97, 5.041, 4.94], ["Mo", -0.008, 0.401, 4.97], ["Si", 4.109, 7.583, 5.071], ["Si", 8.038, 6.959, 5.257], ["Mo", 4.045, 2.501, 5.374], ["Si", 8.128, 9.596, 5.433], ["Mo", 8.162, 4.38, 5.554], ["Si", 7.982, 1.728, 5.592], ["Si", 1.983, 11.778, 5.65], ["Si", 2.051, 8.942, 5.835], ["Si", 6.075, 10.78, 6.098], ["Mo", 2.05, 6.304, 6.143], ["Si", 1.963, 1.223, 6.299], ["Mo", 6.085, 8.216, 6.459], ["Mo", -0.006, 10.498, 6.853], ["Si", 6.274, 3.39, 6.861], ["Si", 0.056, 4.525, 6.99], ["Si", 0.084, 7.881, 7.031], ["Mo", 6.116, 0.877, 7.108], ["Si", 3.798, 4.681, 7.323], ["Si", 2.812, 10.512, 7.556], ["Si", 8.208, 6.944, 7.568], ["Si", 5.971, 5.902, 7.577], ["Mo", 9.165, 2.108, 7.596], ["Mo", 2.046, 3.095, 7.865], ["Si", 6.221, 11.64, 8.183], ["Si", 2.126, 8.024, 8.258], ["Si", 0.943, 0.619, 8.34], ["Mo", 7.97, 4.732, 8.541], ["Si", 5.112, 9.073, 8.594], ["Si", 4.175, 1.81, 8.609], ["Si", 8.111, 9.948, 8.763], ["Mo", 0.948, 5.808, 8.915], ["Si", 7.069, 2.434, 9.016], ["Mo", 4.063, 6.671, 9.047], ["Si", 0.918, 10.972, 9.239], ["Si", 0.016, 3.517, 9.407], ["Mo", 7.016, 7.684, 9.518], ["Si", 6.066, 0.107, 9.539], ["Si", 2.937, 4.48, 9.72], ["Mo", 0.001, 8.694, 9.73], ["Si", 9.128, 1.173, 9.999], ["Mo", 3.038, 9.566, 10.035], ["Si", 6.043, 5.329, 10.048], ["Si", 2.036, 2.057, 10.207], ["Si", -1.051, 6.327, 10.307], ["Mo", 6.062, 10.575, 10.457], ["Si", 5.04, 2.981, 10.605], ["Si", 1.986, 7.263, 10.687], ["Mo", -1.039, 11.536, 10.834], ["Si", 8.062, 3.97, 10.965], ["Si", 5.02, 8.209, 10.991], ["Mo", 4.03, 0.631, 11.083], ["Si", 0.967, 4.94, 11.288], ["Si", 8.082, 9.173, 11.305], ["Mo", 7.045, 1.616, 11.494], ["Si", 4.035, 5.87, 11.583], ["Si", 0.975, 10.101, 11.632], ["Mo", -0.011, 2.59, 11.855], ["Si", 7.065, 6.818, 11.933], ["Si", 4.03, 11.067, 11.997], ["Mo", 3.03, 3.534, 12.154], ["Si", -0.04, 7.786, 12.25], ["Si", 9.095, 0.24, 12.369], ["Mo", 6.032, 4.483, 12.494], ["Si", 3.009, 8.739, 12.588], ["Si", 2.004, 1.188, 12.68], ["Mo", 9.075, 5.453, 12.842], ["Si", 6.056, 9.681, 12.934], ["Si", 5.027, 2.141, 13.017], ["Mo", 2.009, 6.408, 13.159], ["Si", -1.031, 10.638, 13.265], ["Si", 8.075, 3.103, 13.377], ["Mo", 5.027, 7.351, 13.485], ["Si", 1.993, 11.587, 13.59], ["Si", 0.998, 4.069, 13.712], ["Mo", 8.068, 8.306, 13.826], ["Si", 7.058, 0.745, 13.949], ["Si", 4.017, 5.019, 14.043], ["Mo", 0.994, 9.255, 14.145], ["Si", -0.012, 1.708, 14.293], ["Si", 7.055, 5.971, 14.379], ["Mo", 4.016, 10.209, 14.484], ["Si", 3.019, 2.658, 14.622], ["Si", -0.021, 6.928, 14.706], ["Mo", 7.051, 11.165, 14.829], ["Si", 6.047, 3.613, 14.963], ["Si", 3.011, 7.88, 15.042], ["Mo", 2.016, 0.319, 15.162], ["Si", 9.079, 4.576, 15.3], ["Si", 6.043, 8.829, 15.373], ["Mo", 5.038, 1.271, 15.495], ["Si", 2.001, 5.531, 15.636], ["Si", -1.037, 9.784, 15.706], ["Mo", 8.07, 2.229, 15.837], ["Si", 5.036, 6.483, 15.973]], "upper_crystal": {"fills_the_heights_above_A": 16.007, "vectors_A": [[-10.1154, 0.0, 0.0], [2.0364, -11.8015, 0.0], [3.0335, 0.9552, 0.3354]], "atoms_A": [["Mo", 5.034, 7.347, 13.491], ["Si", 5.035, 6.48, 15.965], ["Si", 5.035, 5.627, 18.396]]}}, "notes_on_the_results": {"doubts": ["In r²SCAN, PBEsol and LAK: a crystal has few channels. "]}, "run_times": ["r²SCAN relaxation of the bulk, in our DFT code (3 atoms): 53 s on 16 vCPUs (AMD EPYC).", "r²SCAN relaxation of the two strained crystals, in our DFT code (3 atoms): 47 s on one H100.", "search for the boundary's low forms, on the learned potentials PET-MAD-XS and PET-MAD, 5 runs: 6,714 to 6,812 s each on 32 vCPUs (AMD EPYC, Intel Xeon).", "anneals by molecular dynamics, and relaxations with a learned potential, and not DFT, 3 runs (276 to 285 atoms): 288 to 388 s each on one shared H100.", "r²SCAN relaxation of a form of the boundary, in our DFT code, 18 runs (267 to 285 atoms): 13 to 19 s each on one H100.", "r²SCAN single points of the grains' perfect crystals, in our DFT code, 2 runs (3 atoms): 7 to 20 s each on one H100.", "r²SCAN relaxation of a form of the boundary, in our DFT code (285 atoms): 332 s on 16 vCPUs (Intel Xeon 6975P-C).", "r²SCAN single point of the bicrystal, in our DFT code, 2 runs (279 to 285 atoms): 105 to 116 s each on one H100.", "PBEsol relaxation of the bulk, in our DFT code (3 atoms): 36 s on 16 vCPUs (AMD EPYC).", "PBEsol single point of the bicrystal, in our DFT code (279 atoms): 60 s on one H100.", "PBEsol single points of the grains' perfect crystals, in our DFT code (3 atoms): 13 s on one H100.", "RPBE relaxation of the bulk, in our DFT code (3 atoms): 35 s on 16 vCPUs (AMD EPYC).", "RPBE single point of the bicrystal, in our DFT code (279 atoms): 68 s on one H100.", "RPBE single points of the grains' perfect crystals, in our DFT code (3 atoms): 12 s on one H100.", "r²SCAN transmission in our DFT code, 2 runs (498 to 501 atoms): 437 to 451 s each on one H100.", "PBEsol transmission in our DFT code (498 atoms): 338 s on one H100.", "LAK transmission in our DFT code (498 atoms): 1,488 s on one H100."]}